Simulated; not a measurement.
{"formula": "C2H6AlBr3Te", "space_group": "Pbcm", "property": "effective masses", "method": {"name": "r²SCAN+rVV10 without spin–orbit coupling or phonons, as the bare bands' conductivity masses, averaged over each edge's carriers at 300 K", "program": "The DFT code and BoltzTraP2 26.3.1", "known_error": "We have no test on crystals of molecules, whose masses depend strongly on the functional, and whose real carriers often hop as small polarons."}, "notes": ["A carrier's mass is the harmonic mean over directions.", "The distance to the next band is the least at one k-point, among the states within 0.1 eV of the edge.", "Spin–orbit coupling on its heavy atoms can change the masses markedly.", "Coordinates of k are in the reciprocal axes of the conventional cell.", "The remaining notes are on the crystal's structure and ground state.", "In a crystal of molecules, the gap in r²SCAN+rVV10 was typically 35 to 45% narrower than by G₀W₀ in our tests."], "values": {"electron_mass_mₑ": 0.84, "electron_masses_by_direction_mₑ": {"along c": 0.57, "along a": 0.96, "along b": 1.3}, "electron_density_of_states_mass_mₑ": 1.4, "effective_density_of_conduction_states_at_300_K_per_cm3": 4e+19, "conduction_bottom_at": "near k = (0, 0, 0.43)", "distance_to_the_next_conduction_band_eV": 0.0, "hole_mass_mₑ": 1.7, "hole_masses_by_direction_mₑ": {"along b": 0.69, "along c": 6.1, "along a": 8.1}, "hole_density_of_states_mass_mₑ": 2.8, "effective_density_of_valence_states_at_300_K_per_cm3": 1.1e+20, "valence_top_at": "zone-boundary point k = (0.5, 0, 0)", "distance_to_the_next_valence_band_eV": 0.0}, "structure": {"cell": {"a": 6.525, "b": 13.326, "c": 10.545}, "sites": [["Al", "4d", 0.0405, 0.0536, 0.25], ["C", "8e", 0.3461, 0.6464, 0.6046], ["H", "8e", 0.2685, 0.6434, 0.5135], ["H", "8e", 0.4311, 0.7161, 0.6161], ["H", "8e", 0.4442, 0.5813, 0.6173], ["Te", "4d", 0.1181, 0.8547, 0.25], ["Br", "4d", 0.3097, 0.5721, 0.25], ["Br", "8e", 0.1822, 0.1179, 0.0677]], "relaxed_in": "r²SCAN+rVV10", "starting_structure": "a measured one from the Crystallography Open Database"}, "ground_state": {"method": "r²SCAN+rVV10", "program": "dft", "energy_above_hull_meV_per_atom": 56, "magnetic_order": "none"}, "run_times": {"this_property": ["r²SCAN+rVV10 single point with band energies, 6 runs (52 atoms, 12 k-points): from 24 s (bands at 18 k-points) to 77 s (bands at 120 k-points) on 16 vCPUs, summing to 4.8 min.", "BoltzTraP2, band interpolation and Boltzmann transport (52 atoms, 8 bands, 528 irreducible k-points): 6 s on 4 vCPUs (AMD EPYC).", "Together these used 77 vCPU-minutes."]}}